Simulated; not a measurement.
{"formula": "MgAl2S4", "space_group": "Pnma", "property": "point defect", "of": {"defect": "S vacancy", "site": ["S", "8d", 0.158, 0.5048, 0.2396]}, "method": {"name": "DD-RSH-CAM supercell at one k-point, with the atoms held where r²SCAN left them after a search in PBEsol, and corrected for its size", "program": "VASP 6.6.1, with our DFT code for the band gap and the permittivities, and pydefect 0.10.1 for the correction", "known_error": "Seven anion vacancies' levels were 0.2 eV from measured ones on average."}, "notes": ["Only the nearest neighbours are listed, so longer bonds may be left out.", "The remaining notes are on the crystal's structure and ground state.", "The gap in r²SCAN is typically 20 to 30% too narrow, by our tests."], "caution": "Some of these results are doubtful; see the notes after them.", "structure": {"cell": {"a": 12.549, "b": 7.234, "c": 5.925}, "sites": [["Mg", "4c", 0.2347, 0.25, 0.4979], ["Al", "4a", 0, 0, 0], ["Al", "4c", 0.4149, 0.25, 0.91], ["S", "4c", 0.0739, 0.25, 0.7711], ["S", "4c", 0.4158, 0.25, 0.2868], ["S", "8d", 0.158, 0.5048, 0.2396]], "relaxed_in": "r²SCAN", "starting_structure": "a measured one from the Crystallography Open Database"}, "values": {"host_band_gap_eV": 4.73, "stable_charges": [2, 0, -1, -2], "transition_levels": [{"charges": "+2/0", "above_valence_band_eV": 2.81, "below_conduction_band_eV": 1.92}, {"charges": "0/-1", "above_valence_band_eV": 4.3, "below_conduction_band_eV": 0.43}, {"charges": "-1/-2", "above_valence_band_eV": 4.64, "below_conduction_band_eV": 0.09}]}, "ground_state": {"method": "r²SCAN", "program": "our DFT code", "energy_above_hull_meV_per_atom": 0, "magnetic_order": "none"}, "notes_on_the_results": {"notes": ["Charges from +2 to −2 were calculated, in a supercell of 112 atoms whose images lie 13.9 Å apart. There, at one mean-value k-point, away from Γ, VASP relaxed 16 defect structures with PBEsol, and then, with r²SCAN, the best at each charge that the defect held. A relaxation stops, often at its first step in the second functional, once it is predicted to gain under 4 meV more in the first or 8 meV in the second, and that gain is counted. One that runs out of steps may have up to 50 meV left. The size correction (after Kumagai and Oba) uses a static permittivity of 9.3 to 10.1 by axis. Of three sites it is on the one that is lowest at a charge of +2, by 0.77 and 1.08 eV in PBEsol. Its other charges were started only there, and on another site its levels may differ.", "VASP then ran DD-RSH-CAM on five of the defect's structures and on the perfect cell, with the atoms held. Those are the states that were stable in r²SCAN or might become so, and the hybrid hasn't tested any other charge. The valence-band top is the perfect cell's highest level, moved by r²SCAN's step from its k-point to the true top, and the gap of 4.7 eV is DD-RSH-CAM's by our DFT code. DD-RSH-CAM's share of exact exchange falls from 100% at short range to 20% at long range, which is the inverse of the crystal's electronic permittivity, and is half way between at 0.4 Å.", "As the Fermi level rises through the gap, the defect's charge goes from +2 to 0, then −1, then −2. (+2/0) lies 2.81 eV above the valence-band top and 1.92 eV below the conduction-band bottom. It takes more than one electron at once (negative U), and there the charge +1 lies 0.11 eV higher. (0/−1) lies 4.30 eV above the valence-band top and 0.43 eV below the conduction-band bottom. (−1/−2) lies 4.64 eV above the valence-band top and 0.09 eV below the conduction-band bottom.", "Counting from the valence-band top, the study from r²SCAN's energies, in HSE06's gap of 4.1 eV, has (+2/0) at 2.37 eV; (0/−1) at 3.88 eV. That puts (+2/0) 1.69 eV and (0/−1) 0.19 eV below HSE06's conduction-band bottom.", "At a charge of +2, one Al atom nearby moves 1.2 Å away from the site, and then has 4 S at 2.20 to 2.38 Å. At a charge of 0, its 2 nearest Al (at first 2.24 to 2.44 Å away) move by up to 0.2 Å outwards and 0.5 Å inwards, and its 2 nearest Mg (at first 2.58 to 2.65 Å away) move about 0.05 Å outwards. At a charge of −1, with one unpaired electron and 39% of the atoms' spin on one Al, its 2 nearest Al (at first 2.24 to 2.44 Å away) move by up to 0.1 Å outwards and 0.6 Å inwards, and its 2 nearest Mg (at first 2.58 to 2.65 Å away) move by up to 0.1 Å outwards and 0.2 Å inwards. At a charge of −2, its 2 nearest Al (at first 2.24 to 2.44 Å away) move by 0.1 to 0.7 Å inwards, and its 2 nearest Mg (at first 2.58 to 2.65 Å away) move by up to 0.1 Å outwards and 0.4 Å inwards.", "That near the conduction-band bottom, and at so high a charge, (−1/−2) may not lie in the gap at all, given the error of the correction for the cell's size.", "The remaining notes are on the crystal's structure and ground state.", "Only estimates put some other structures of this formula higher, so one may still be lower. They rest on stored DFT results in ABINIT's r²SCAN, shifted by a fit to the scale of our DFT code's r²SCAN. Only the shift depends on structures that a learned potential relaxed."]}, "run_times": {"this_property": ["Our DFT code, r²SCAN DFPT permittivity and Born charges with their ground state (28 atoms, 16 k-points, further k-points of its own for the field's response): 2.2 min on 4 vCPUs (Intel Xeon Platinum 8488C).", "Our DFT code, RPA@r²SCAN dielectric matrix at one q-point with its ground state (28 atoms, 2 k-points, 2,244 empty bands, 100 eV screening cutoff): 2.1 min on 16 vCPUs (AMD EPYC).", "Our DFT code, DD-RSH-CAM single point (28 atoms, 18 k-points): 1.8 min on 16 vCPUs (AMD EPYC).", "Our DFT code, DD-RSH-CAM's screened stand-in single point with band energies (28 atoms, 18 k-points, bands at 4 k-points): 3.3 min on 16 vCPUs (AMD EPYC).", "Our DFT code, r²SCAN single point (28 atoms, 16 k-points): 13 s on 4 vCPUs (AMD EPYC).", "Our DFT code, HSE06 single point with band energies (28 atoms, 18 k-points, bands at 4 k-points): 3.2 min on 16 vCPUs (AMD EPYC).", "Our DFT code, r²SCAN single point with band energies (28 atoms, 40 k-points, bands at 4 k-points): 18 s on 4 vCPUs (AMD EPYC).", "Our DFT code, r²SCAN DFPT Γ-point phonons, permittivity and Born charges with their ground state (28 atoms, 16 k-points, further k-points of its own for the field's response): 67 s on 16 vCPUs (AMD EPYC).", "pydefect, finite-size charge corrections, 20 runs: 1 to 3 s each on 4 vCPUs, summing to 43 s.", "Its runs, timed or not, include those on the perfect crystal, and the semilocal search for the defect's structures."]}}